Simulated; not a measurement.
{"formula": "Sr3LaBi3", "space_group": "P2_13", "property": "refractive index and optical absorption", "method": {"name": "r²SCAN+rVV10 by independent particles, moved to HSE06's gap, without excitons, local fields, phonons or spin–orbit coupling", "program": "dft", "known_error": "In our test on PbTe, whose gap spin–orbit coupling nearly closes, this method falsely made it a solar cell of 28% efficiency."}, "notes": ["r²SCAN+rVV10 misplaces the f levels of La, so the transitions from or to them are unreliable.", "The onsets share the error of HSE06's gap. In our tests on 56 compounds of Tl, Pb or Bi, HSE06 without spin–orbit coupling missed the measured gap by 0.5 eV on average, and was usually too wide.", "The remaining notes are on the crystal's structure and ground state.", "The ground state's band edges weren't searched for again with spin–orbit coupling, so its gap with that may be too wide. The ground state's two gaps alone don't show whether spin–orbit coupling has inverted the bands.", "Without spin–orbit coupling, the gap in r²SCAN+rVV10 of a compound of Pb, Bi or Po can be far wider than the real one, as it is in PbTe and Bi₂Te₃.", "With spin–orbit coupling a gap in r²SCAN+rVV10 is usually too narrow, unless the bands are inverted, so it needn't be nearer the real one than the gap without."], "caution": "Some of these results are doubtful; see the notes after them.", "structure": {"cell": {"a": 10.04}, "sites": [["Sr", "4a", 0.0709, 0.0709, 0.0709], ["Sr", "4a", 0.574, 0.574, 0.574], ["Sr", "4a", 0.8174, 0.8174, 0.8174], ["La", "4a", 0.3187, 0.3187, 0.3187], ["Bi", "12b", 0.0054, 0.25, 0.3801]], "relaxed_in": "r²SCAN+rVV10", "starting_structure": "a guess, made by putting other elements into another crystal's structure, and relaxing or resizing it with learned potentials"}, "values": {"refractive_index_at_long_wavelengths": 3.51, "electronic_permittivity": 12.3, "refractive_index_at_589_nm": 4.13, "abbe_number": null, "onset_of_direct_absorption_at_1_per_μm_eV": 1.14, "onset_above_band_gap_eV": 0.03, "onset_of_direct_absorption_at_10_per_μm_eV": 1.58, "direct_absorption_at_589_nm_per_μm": 37, "efficiency_of_an_ideal_solar_cell_0.5_μm_thick_by_direct_absorption_percent": 32.0}, "ground_state": {"method": "r²SCAN+rVV10", "program": "dft", "energy_above_hull_meV_per_atom": 0, "magnetic_order": "none"}, "notes_on_the_results": {"notes": ["Spin–orbit coupling takes much of HSE06's gap, so this spectrum, which lacks it, may be far from the real one.", "Every transition is moved up by 0.15 eV, which makes the least direct gap 1.11 eV, as in HSE06. That is also its band gap.", "The transition across r²SCAN+rVV10's least direct gap, at Γ, is allowed: its Kane energy 2|p|²/m is 1.59 eV, as a mean over polarisations. Several states lie at each end, and the Kane energy is summed over those at one end.", "Up to 8 eV, the mean ε₂, smoothed by 0.1 eV, has a peak of 16 at 2.3 eV.", "Light of 589 nm lies above the direct gap, so the index there is the real part of a complex one, which we haven't tested and which can change fast with the wavelength. The index doesn't rise from 656 nm to 486, where it is 4.41 and 3.46, so it has no Abbe number.", "Sunlight (AM1.5G) offers 44.1 mA/cm² above the band gap of 1.11 eV, of which a film 500 nm thick on a mirror, with no reflection at its front, absorbs 42.7. With only the radiative loss of a perfect absorber with that gap, a film's efficiency would be 32.0%.", "Spin–orbit coupling, which is left out, narrows the least direct gap by 0.56 eV, and may move the onsets by as much. A solar cell's efficiency could be far from this one.", "Spin–orbit coupling may invert these bands, which would make this spectrum's edge false."]}, "run_times": {"this_property": ["HSE06 single point (28 atoms, 2×2×2 k-mesh): 29 s on 32 vCPUs (Intel Xeon).", "r²SCAN+rVV10 single point with independent-particle optics (28 atoms, 32 k-points, 451 bands, k·p interpolation between the k-points): 77 s on 16 vCPUs (AMD EPYC).", "r²SCAN+rVV10 single point with independent-particle optics (28 atoms, 32 k-points, 1 k-point for the optics, 155 empty bands): 48 s on 16 vCPUs (AMD EPYC).", "Together these used 49 vCPU-minutes."]}}